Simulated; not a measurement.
{"material": "amorphous SiO₂/largely crystalline HfO₂ with an oxide layer of 50% P and 50% Yb, at 3.6×10¹⁴ cations/cm²", "family": "thinner and thicker dipole layers between amorphous silica and largely crystalline hafnia", "design": {"dopant": "P", "codopant": "Yb", "share": 50, "cations": 4}, "added_cations_1e14_per_cm2": {"P": 1.81, "Yb": 1.81}, "method": "Learned potentials made this structure. NEP89 quenched the two films, and PET-MAD relaxed them, and then, with every mass set to 25 u, melted the middle of the stack at 5000 K, held it at 3200 K for 4.5 ps, cooled it to 1400 K in 9 ps and then to 100 K, and relaxed it. r²SCAN in VASP at 420 eV (PAW, Γ point, dipole correction) then relaxed it for up to 12 steps, towards 0.12 eV/Å. Atoms tagged 0 stayed where the potentials put them, and those tagged 2 moved as one body. A threshold shift is the vacuum step of a blank, which is the same stack with a layer of HfO₂, less this stack's. The learned potential is poor for open 4f shells, so it melted Lu in place of Yb, and only the DFT relaxation tells the two apart. There Yb is trivalent, with its 4f electrons held in the core, so their levels are left out of the gap. In trials with P alone, at eight cations a cell, no chain of bonds joined the silica to the hafnia in 3 of 16 cells. The shift of such a cell is that of two separate faces with the oxide between them, and not of a bonded gate stack. Our DFT code has no PAW file of Eu, Gd or Yb with 4f in the core, so VASP calculated these cells. The undoped ones are our DFT code's. The blank's layer has as many cations as this one. What HSE06 adds to the blank is taken from a blank with eight. No cell was tested for whether bonds still join the silica to the hafnia.", "check_against_measurements": "At this dose the method failed its check. With La, Al and Y, mean shifts from the blank were 0.165 V off, where predicting no shift gives 0.166, though the three came out in the measured order. From the stack with no layer, which wasn't the check's zero, they were 0.05 V off. The measured values were interpolated or scaled from other doses, and the other elements and quantities are unchecked at this one. No measured shift was compared for P. No measured shift was compared for Yb.", "limits": "There is no silicon channel, gate metal or fixed charge, and the layer was put at the interface by hand. The potentials have no explicit long-range electrostatics. PET-MAD's energies favour large dipoles more than r²SCAN's do, so it probably exaggerates differences between layers. The slab's free faces can set its gap. The melt's height is fixed by an assumed volume for each oxide, which the added thickness mostly repeats.", "note": "This is one small glass. Its step scatters from glass to glass by 0.6 to 1.2 V, depending on the layer, so only the mean of many is a prediction. A state's shares are of its weight inside VASP's PAW spheres, and another division would give other shares.", "zero_of_the_shifts": "The blank only adds HfO₂ to HfO₂, which should shift nothing, yet its vacuum step lies 0.21 ± 0.05 V from that of the stack with no layer, for an unknown cause. So the zero of these shifts is unsure by about that much, and those from the blank were mostly more negative than the measured ones. This layer's mean shift is negative from the blank and positive from the stack with no layer, so the calculation doesn't show which way it moves a threshold.", "threshold_shift_of_all_cells_V": {"mean": -0.205, "standard_error": 0.078, "cells": 126, "mean_from_the_stack_with_no_layer": 0.014}, "r2SCAN": {"vacuum_step_hafnia_less_silica_eV": -0.639, "slab_gap_eV": 4.15, "highest_filled_state_shares": {"O": 0.91, "Si": 0.0, "Hf": 0.08, "P": 0.0, "Yb": 0.01}, "lowest_empty_state_shares": {"O": 0.41, "Si": 0.33, "Hf": 0.07, "P": 0.0, "Yb": 0.19}, "threshold_shift_V": -0.277, "largest_force_left_eV_per_angstrom": 0.617, "dopants": {"P": {"effective_coordination_number": 3.95, "oxygen_bond_angstrom": 1.533, "share_of_its_oxygens_on_Si": 0.0, "share_of_its_oxygens_on_Hf": 0.88}, "Yb": {"effective_coordination_number": 5.54, "oxygen_bond_angstrom": 2.23, "share_of_its_oxygens_on_Si": 0.08, "share_of_its_oxygens_on_Hf": 0.85}}, "Si_O_Si_bridges": 48, "oxygens_on_one_Si": 0, "O_O_bonds": 0}, "structure_from_the_learned_potentials": {"cell_angstrom": [10.5, 10.5, 28.0], "elements": "O Si O O O O O O Si Si O O O Si O O O Si O O Si O O O Si Si O Si Si Si Si O O O O O O Si Si O Si O Si O O O O O Si Si O O O Si O O O Si O O Si O Si O O Si Si O O O O O Hf O O O Hf O O O O O O O O O Hf O Hf O O O O O O O Hf O O O O O Hf O Hf O O O Hf O Hf Hf Hf O O O Hf O Hf Hf O O O Hf Hf O Hf O Hf O O Hf O O O Hf O Hf Hf Hf O Hf O O O O O P Yb P O O O O O Yb", "tags": "110000110001111101010001101100011000100010010101110001001001010101101000212111222211222212122122111221111212222212121111211221222122111112122111111111111111", "positions_angstrom": [[10.358, 4.058, 11.974], [0.716, 1.199, 9.142], [7.84, 9.416, 5.605], [8.157, 5.403, 7.394], [1.144, 0.239, 5.852], [3.814, 4.537, 5.592], [6.648, 8.796, 10.191], [6.726, 0.952, 9.669], [5.002, 1.686, 6.128], [2.759, 5.348, 6.555], [5.724, 2.92, 5.382], [4.489, 1.668, 12.043], [4.501, 10.261, 10.077], [4.346, 0.059, 11.694], [7.659, 5.036, 11.613], [6.019, 7.012, 12.085], [7.448, 3.324, 8.903], [9.266, 5.245, 11.31], [1.737, 1.59, 7.974], [2.854, 10.189, 12.27], [8.158, 5.497, 5.767], [0.932, 2.723, 5.654], [3.029, 6.828, 5.974], [9.374, 5.031, 9.712], [9.614, 8.341, 11.686], [9.995, 9.21, 8.658], [9.734, 8.57, 10.092], [1.02, 3.009, 11.344], [6.322, 9.556, 6.171], [4.019, 7.942, 6.589], [8.679, 4.283, 8.445], [5.508, 5.722, 9.879], [9.801, 6.694, 11.834], [1.177, 5.092, 6.454], [6.14, 9.698, 7.789], [0.122, 8.522, 5.609], [3.217, 6.342, 15.09], [4.744, 5.787, 8.451], [5.435, 4.437, 5.836], [9.903, 0.354, 8.707], [6.079, 5.528, 11.411], [5.652, 0.36, 5.511], [0.051, 3.935, 6.232], [5.059, 4.392, 12.046], [9.838, 3.474, 7.626], [4.95, 3.006, 9.888], [8.956, 8.503, 7.645], [1.422, 0.263, 10.269], [1.328, 0.053, 11.868], [6.163, 2.339, 9.023], [4.578, 7.365, 8.026], [5.369, 8.294, 5.757], [9.338, 4.465, 5.278], [6.573, 8.531, 11.805], [8.583, 6.984, 5.367], [2.973, 9.179, 6.499], [0.398, 2.582, 9.936], [1.333, 9.26, 6.456], [5.412, 1.902, 7.673], [2.604, 3.424, 11.319], [9.041, 8.372, 6.023], [5.523, 9.652, 12.391], [1.845, 1.586, 6.354], [8.135, 8.678, 12.283], [5.596, 4.886, 7.398], [4.26, 3.128, 11.351], [5.983, 10.02, 9.364], [3.397, 1.702, 5.945], [0.228, 9.426, 12.281], [3.217, 5.222, 8.138], [0.969, 8.95, 8.012], [6.674, 5.241, 5.137], [6.48, 7.785, 22.436], [1.867, 0.984, 17.708], [10.436, 6.046, 22.81], [2.13, 2.804, 15.06], [2.686, 1.029, 16.024], [9.499, 2.56, 19.146], [2.378, 9.542, 22.857], [5.183, 9.534, 22.806], [2.697, 4.287, 21.033], [10.478, 4.298, 20.846], [4.314, 6.012, 19.227], [8.81, 7.744, 17.036], [2.379, 6.036, 22.851], [7.953, 0.788, 21.045], [6.479, 0.785, 22.433], [7.625, 9.538, 22.863], [4.955, 7.926, 18.716], [10.484, 0.789, 20.849], [9.406, 9.444, 19.279], [10.429, 2.549, 22.8], [2.703, 0.787, 21.042], [0.99, 8.804, 17.491], [5.234, 7.779, 20.848], [7.956, 7.792, 21.052], [2.129, 8.092, 16.016], [4.499, 1.086, 16.681], [3.938, 9.592, 19.248], [5.226, 4.284, 20.84], [2.373, 2.541, 22.852], [1.165, 6.287, 19.029], [4.989, 0.78, 18.57], [6.634, 1.867, 18.453], [10.276, 7.718, 18.66], [10.486, 7.803, 20.857], [6.087, 8.203, 15.164], [7.95, 4.293, 21.04], [3.817, 6.036, 21.323], [7.62, 2.538, 22.851], [9.068, 6.042, 21.336], [1.229, 4.29, 22.43], [5.13, 6.548, 15.778], [5.232, 0.781, 20.845], [9.094, 6.01, 19.074], [5.182, 6.03, 22.802], [7.268, 8.906, 16.509], [1.692, 3.875, 17.659], [8.04, 5.793, 16.861], [5.074, 4.237, 18.643], [5.178, 2.537, 22.799], [0.896, 1.67, 12.386], [0.845, 4.93, 14.414], [1.235, 7.792, 22.44], [1.23, 0.791, 22.434], [9.186, 6.011, 15.003], [3.819, 9.538, 21.328], [7.625, 6.035, 22.861], [9.063, 2.542, 21.326], [6.984, 4.36, 18.011], [10.435, 9.55, 22.82], [3.813, 2.538, 21.322], [6.356, 7.012, 17.501], [8.262, 10.194, 15.154], [4.085, 2.571, 19.185], [2.446, 4.618, 16.039], [6.214, 9.571, 18.05], [6.475, 4.286, 22.428], [8.191, 2.709, 17.662], [9.072, 9.542, 21.34], [2.704, 7.79, 21.045], [0.235, 4.621, 18.755], [9.429, 4.272, 17.088], [0.102, 0.817, 15.028], [9.145, 0.798, 17.152], [6.691, 5.397, 15.477], [0.858, 6.193, 16.439], [0.177, 6.225, 15.008], [0.131, 2.903, 14.267], [9.182, 0.813, 15.593], [8.672, 2.268, 15.294], [2.58, 9.769, 15.176], [3.852, 7.783, 17.07], [4.316, 4.659, 16.803], [0.688, 7.538, 14.444], [0.158, 0.556, 18.719]]}, "structure_after_r2SCAN": {"cell_angstrom": [10.5, 10.5, 28.0], "elements": "O Si O O O O O O Si Si O O O Si O O O Si O O Si O O O Si Si O Si Si Si Si O O O O O O Si Si O Si O Si O O O O O Si Si O O O Si O O O Si O O Si O Si O O Si Si O O O O O Hf O O O Hf O O O O O O O O O Hf O Hf O O O O O O O Hf O O O O O Hf O Hf O O O Hf O Hf Hf Hf O O O Hf O Hf Hf O O O Hf Hf O Hf O Hf O O Hf O O O Hf O Hf Hf Hf O Hf O O O O O P Yb P O O O O O Yb", "tags": "110000110001111101010001101100011000100010010101110001001001010101101000212111222211222212122122111221111212222212121111211221222122111112122111111111111111", "positions_angstrom": [[10.388, 4.09, 11.902], [0.736, 1.175, 9.179], [7.84, 9.416, 5.605], [8.157, 5.403, 7.394], [1.144, 0.239, 5.852], [3.814, 4.537, 5.592], [6.696, 8.799, 10.184], [6.754, 0.953, 9.65], [5.002, 1.686, 6.128], [2.759, 5.348, 6.555], [5.724, 2.92, 5.382], [4.485, 1.645, 11.988], [4.537, 10.24, 10.048], [4.389, 0.04, 11.663], [7.669, 5.03, 11.59], [6.045, 7.011, 12.049], [7.448, 3.324, 8.903], [9.303, 5.208, 11.318], [1.737, 1.59, 7.974], [2.93, 10.092, 12.21], [8.158, 5.497, 5.767], [0.932, 2.723, 5.654], [3.029, 6.828, 5.974], [9.351, 5.048, 9.695], [9.651, 8.308, 11.683], [9.995, 9.21, 8.658], [9.755, 8.564, 10.084], [1.013, 3.0, 11.417], [6.322, 9.556, 6.171], [4.019, 7.942, 6.589], [8.679, 4.283, 8.445], [5.505, 5.721, 9.863], [9.825, 6.68, 11.804], [1.177, 5.092, 6.454], [6.14, 9.698, 7.789], [0.122, 8.522, 5.609], [5.112, 5.132, 14.917], [4.744, 5.787, 8.451], [5.435, 4.437, 5.836], [9.903, 0.354, 8.707], [6.096, 5.515, 11.397], [5.652, 0.36, 5.511], [0.051, 3.935, 6.232], [5.078, 4.372, 12.004], [9.838, 3.474, 7.626], [4.946, 2.997, 9.87], [8.956, 8.503, 7.645], [1.441, 0.207, 10.275], [1.395, -0.01, 11.89], [6.166, 2.339, 9.029], [4.578, 7.365, 8.026], [5.369, 8.294, 5.757], [9.338, 4.465, 5.278], [6.622, 8.518, 11.801], [8.583, 6.984, 5.367], [2.973, 9.179, 6.499], [0.395, 2.511, 10.011], [1.333, 9.26, 6.456], [5.412, 1.902, 7.673], [2.606, 3.411, 11.265], [9.041, 8.372, 6.023], [5.591, 9.672, 12.378], [1.845, 1.586, 6.354], [8.174, 8.682, 12.268], [5.596, 4.886, 7.398], [4.242, 3.125, 11.336], [6.023, 10.015, 9.367], [3.397, 1.702, 5.945], [0.294, 9.35, 12.269], [3.217, 5.222, 8.138], [0.969, 8.95, 8.012], [6.674, 5.241, 5.137], [8.398, 6.472, 22.226], [3.722, -0.263, 17.449], [12.354, 4.733, 22.599], [3.78, 1.613, 15.035], [4.571, -0.149, 15.806], [11.413, 1.269, 18.96], [4.296, 8.229, 22.646], [7.101, 8.221, 22.595], [4.614, 2.974, 20.822], [12.395, 2.985, 20.636], [6.16, 4.715, 19.036], [10.7, 6.342, 16.822], [4.296, 4.724, 22.64], [9.87, -0.525, 20.835], [8.396, -0.528, 22.222], [9.542, 8.226, 22.652], [6.816, 6.62, 18.547], [12.401, -0.524, 20.639], [11.252, 8.093, 19.064], [12.346, 1.236, 22.59], [4.62, -0.526, 20.831], [2.872, 7.525, 17.389], [7.151, 6.466, 20.637], [9.873, 6.479, 20.841], [4.004, 6.87, 15.878], [6.361, -0.101, 16.501], [5.809, 8.293, 19.057], [7.144, 2.971, 20.629], [4.29, 1.228, 22.641], [2.98, 4.942, 18.867], [6.863, -0.544, 18.372], [8.614, 0.314, 18.302], [12.146, 6.37, 18.47], [12.403, 6.49, 20.646], [7.912, 6.901, 15.028], [9.867, 2.98, 20.829], [5.734, 4.723, 21.112], [9.537, 1.226, 22.641], [10.985, 4.729, 21.125], [3.146, 2.978, 22.219], [7.002, 5.258, 15.642], [7.15, -0.532, 20.634], [10.969, 4.615, 18.808], [7.099, 4.717, 22.591], [9.114, 7.501, 16.397], [3.639, 2.686, 17.515], [9.918, 4.416, 16.698], [6.925, 2.968, 18.466], [7.095, 1.224, 22.588], [1.079, 1.618, 12.438], [2.816, 3.817, 14.141], [3.152, 6.479, 22.229], [3.147, -0.522, 22.224], [11.154, 4.567, 14.861], [5.736, 8.225, 21.118], [9.542, 4.722, 22.65], [10.98, 1.229, 21.116], [8.843, 2.964, 17.821], [12.352, 8.237, 22.61], [5.731, 1.225, 21.111], [8.248, 5.664, 17.359], [9.921, 8.908, 15.089], [6.034, 1.273, 18.985], [4.32, 3.411, 15.882], [7.991, 8.217, 17.813], [8.392, 2.973, 22.217], [10.023, 1.323, 17.552], [10.989, 8.229, 21.13], [4.621, 6.477, 20.834], [2.097, 3.263, 18.581], [11.355, 2.83, 16.789], [1.578, -0.236, 14.628], [11.114, -0.508, 16.957], [8.592, 4.137, 15.288], [2.771, 4.948, 16.254], [2.094, 5.018, 14.827], [1.591, 2.009, 14.71], [10.805, -0.433, 15.442], [10.094, 0.967, 15.388], [4.4, 8.553, 15.058], [5.7, 6.476, 16.918], [6.209, 3.4, 16.622], [2.444, 6.397, 14.347], [2.092, -0.85, 18.504]]}, "run_times": ["melt and quench of 2 cells with the learned potential PET-MAD, 64 runs (156 atoms): 1,892 to 5,159 s each on 4 vCPUs (AMD EPYC, Intel Xeon).", "r²SCAN relaxation in VASP, 128 runs (156 atoms): 728 to 9,802 s each on 16 vCPUs (AMD EPYC, Intel Xeon).", "HSE06 single point in VASP, 4 runs (156 atoms): 1,035 to 1,265 s each on 16 vCPUs (AMD EPYC, Intel Xeon)."]}